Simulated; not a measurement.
{"formula": "La2Ti2O7", "space_group": "P2_1", "property": "relaxed structure and ground state", "method": {"name": "r²SCAN", "program": "dft", "in_general": "The crystal is relaxed with density functional theory in a plane-wave PAW code, using r²SCAN, a meta-GGA functional, with spin. DFT starts from a learned potential's guess (PET-MAD or PET-OMat) where that lies near the starting structure, and from the starting structure too where the guess goes far. A few collinear magnetic orders are tried wherever a moment survives, and the relaxation keeps the starting symmetry unless such an order lowers it. All this is at 0 K, for perfectly ordered crystals, without zero-point energy, spin–orbit coupling, a Hubbard U or long-range dispersion forces."}, "values": {"volume_Å3_per_atom": 12.73, "density_g_per_cm3": 5.76, "formation_energy_eV_per_atom": -3.639, "cohesive_energy_eV_per_atom": 7.01, "band_gap_eV": 3.31, "least_direct_gap_eV": 3.33, "magnetic_order": "none"}, "structure": {"cell": {"a": 7.784, "b": 5.564, "c": 13.078, "beta": 98.57}, "sites": [["La", "2a", 0.1474, 0, 0.0819], ["La", "2a", 0.2267, 0.5906, 0.4026], ["La", "2a", 0.2792, 0.0963, 0.6148], ["La", "2a", 0.3505, 0.5429, 0.8894], ["Ti", "2a", 0.0318, 0.5845, 0.6193], ["Ti", "2a", 0.0775, 0.0533, 0.8225], ["Ti", "2a", 0.4168, 0.5491, 0.1741], ["Ti", "2a", 0.4726, 0.0858, 0.379], ["O", "2a", 0.0334, 0.3308, 0.5178], ["O", "2a", 0.0297, 0.8959, 0.686], ["O", "2a", 0.0864, 0.7929, 0.9076], ["O", "2a", 0.1033, 0.3861, 0.7266], ["O", "2a", 0.1216, 0.2734, 0.9303], ["O", "2a", 0.1741, 0.6319, 0.1952], ["O", "2a", 0.2233, 0.0508, 0.3924], ["O", "2a", 0.2733, 0.6612, 0.5932], ["O", "2a", 0.3274, 0.0217, 0.8084], ["O", "2a", 0.3834, 0.2782, 0.1028], ["O", "2a", 0.4033, 0.7633, 0.0611], ["O", "2a", 0.4381, 0.4001, 0.3154], ["O", "2a", 0.476, 0.3302, 0.5197], ["O", "2a", 0.4897, 0.8919, 0.2704]], "relaxed_in": "r²SCAN", "starting_structure": "a measured one from the Crystallography Open Database", "before_relaxation": {"space_group": "P2_1", "cell": {"a": 7.8, "b": 5.546, "c": 13.011, "beta": 98.6}, "sites": [["La", "2a", 0.1475, 0, 0.0836], ["La", "2a", 0.2259, 0.587, 0.4007], ["La", "2a", 0.2789, 0.0913, 0.6138], ["La", "2a", 0.3502, 0.5387, 0.8909], ["Ti", "2a", 0.032, 0.5783, 0.6191], ["Ti", "2a", 0.078, 0.0467, 0.8228], ["Ti", "2a", 0.4167, 0.5438, 0.1737], ["Ti", "2a", 0.4729, 0.0815, 0.38], ["O", "2a", 0.03, 0.3173, 0.516], ["O", "2a", 0.033, 0.8813, 0.687], ["O", "2a", 0.089, 0.7873, 0.909], ["O", "2a", 0.098, 0.3723, 0.726], ["O", "2a", 0.121, 0.2633, 0.932], ["O", "2a", 0.175, 0.6203, 0.2], ["O", "2a", 0.224, 0.0423, 0.391], ["O", "2a", 0.275, 0.6433, 0.59], ["O", "2a", 0.327, 0.0183, 0.812], ["O", "2a", 0.387, 0.2723, 0.102], ["O", "2a", 0.401, 0.7523, 0.06], ["O", "2a", 0.441, 0.3863, 0.311], ["O", "2a", 0.479, 0.3153, 0.52], ["O", "2a", 0.483, 0.8783, 0.271]]}}, "measured": ["Measured at an unlisted temperature: a = 7.800 Å, b = 5.546 Å, c = 13.011 Å and β = 98.60° (Gasperin, Acta Crystallographica B, 1975; COD 1001022). The relaxed volume is 0.6% larger. In the measured cell, the relaxed fractional coordinates put every atom within 0.07 Å of its measured place."], "notes_on_the_results": {"notes": ["Relaxed La₂Ti₂O₇: space group P2_1, 44 atoms in the primitive cell, 12.73 Å³ per atom, 5.76 g/cm³", "Neighbours: La1 has 7 O at 2.39 to 2.54 Å [2 more O at 3.40 to 3.46 Å]. La2 has 10 O at 2.39 to 3.01 Å [2 more O at 3.30 to 3.32 Å]. La3 has 9 O at 2.44 to 2.89 Å [3 more O at 3.14 to 3.16 Å]. La4 has 10 O at 2.44 to 3.13 Å. Ti1, Ti2, Ti3 and Ti4 have 6 O (5 at 1.77 to 2.01 and 1 at 2.25 to 2.31 Å) [TiO₆ octahedron, uneven bonds, angles 78 to 103°]. O1 and O13 have 2 Ti (1 at 1.94 and 1 at 2.25 to 2.28 Å) and 3 La at 2.48 to 2.76 Å. O2, O6, O8 and O12 have 2 Ti at 1.94 to 2.01 Å (139 to 150° apart) and 2 La at 2.39 to 2.69 Å. O3, O5 and O11 have 1 Ti at 1.82 to 1.89 Å and 3 La at 2.43 to 2.54 Å. O4 and O14 have 2 Ti (1 at 1.80 to 1.81 and 1 at 2.26 to 2.31 Å) (152 to 153° apart) and 2 La at 2.68 to 2.79 Å. O7 and O9 have 2 Ti at 1.98 to 1.99 Å (165° apart) and 3 La (1 at 2.54 to 2.56 and 2 at 2.86 to 3.08 Å). O10 has 1 Ti at 1.77 Å and 2 La at 2.39 and 2.44 Å. The shortest La–Ti distance is 3.33 Å, Ti–Ti 3.70 Å and La–La 3.88 Å.", "Formation energy: −3.639 eV per atom, from double hcp La (space group P6_3/mmc), ω-Ti (space group P6/mmm, lower in r²SCAN than its usual form) and O₂ molecules.", "Magnetism: no moments survive from a start with parallel spins.", "Band gap (r²SCAN): 3.31 eV, indirect, from a point near k = (0, 0.18, 0) to Γ. At their nearest, the two edges' k-points lie 0.20 Å⁻¹ apart. The least direct gap is 3.33 eV, at Γ. Here k is in the reciprocal axes of the conventional cell."]}, "run_times": {"this_calculation": ["The learned potential PET-MAD, first guess at the structure, which DFT may not use (44 atoms): 22 s on 4 vCPUs (AMD EPYC).", "r²SCAN single point, 2 runs (44 atoms): 27 s (18 k-points, spin-polarised) and 36 s (80 k-points) on 16 vCPUs (AMD EPYC).", "r²SCAN relaxation (44 atoms, 18 k-points, 7 steps): 21 s on 16 vCPUs (AMD EPYC).", "r²SCAN single point with band energies, 2 runs (44 atoms, 18 k-points): 20 s (bands at 15 k-points) and 44 s (bands at 72 k-points) on 16 vCPUs (AMD EPYC).", "Together these used 41 vCPU-minutes."]}}